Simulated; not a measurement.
{"formula": "Sr2Pt5Ga4", "space_group": "Fmmm", "property": "plasma frequency and Fermi velocity", "method": {"name": "r²SCAN", "program": "The DFT code and BoltzTraP2 26.3.1", "known_error": "In our tests on 28 metals, its plasma frequencies missed the measured ones by 13% in the median and were mostly too high, most of all in the magnets Fe and FeSn, at 1.7 and 2.6 times the measured."}, "notes": ["BoltzTraP2 interpolated the bands from 3007 irreducible k-points. The sums over the Fermi surface are at 300 K, without spin–orbit coupling. The plasma frequency is Drude's, unscreened. All electrons are taken to have one mean free path λ, which isn't calculated. Correlations that make electrons heavier are left out."], "structure": {"cell": {"a": 5.696, "b": 9.891, "c": 15.317}, "sites": [["Sr", "8i", 0, 0, 0.3714], ["Pt", "4a", 0, 0, 0], ["Pt", "8e", 0.25, 0.25, 0], ["Pt", "8f", 0.25, 0.25, 0.25], ["Ga", "16m", 0, 0.1623, 0.1281]], "relaxed_in": "r²SCAN", "starting_structure": "a calculated one from the Alexandria database"}, "values": {"plasma_frequency_eV": 3.5, "rms_fermi_velocity_1e5_m_per_s": 5.57, "resistivity_times_mean_free_path_1e-16_ohm_m2": 24.3, "lowest_plasma_frequency_eV": 2.21, "highest_plasma_frequency_eV": 4.77, "resistivity_times_mean_free_path_along_best_axis_1e-16_ohm_m2": 14.1, "resistivity_times_mean_free_path_along_worst_axis_1e-16_ohm_m2": 51.6}, "ground_state": {"method": "r²SCAN", "program": "dft", "energy_above_hull_meV_per_atom": 23, "magnetic_order": "none"}, "notes_on_the_results": {"notes": ["The plasma frequency is 4.77 eV along c, 3.02 along a and 2.21 along b, with a root mean square of 3.50. On their own k-mesh, these sums have 0.30 states per eV and atom at the Fermi level.", "The resistivity times λ is 14.1 × 10⁻¹⁶ Ω m² along c, 30.5 along a and 51.6 along b, with a harmonic mean of 24.3."]}, "run_times": {"this_property": ["r²SCAN single point with band energies, 11 runs (11 atoms, 240 k-points): from 10 s (bands at 70 k-points) to 44 s (bands at 1,144 k-points) on 16 vCPUs, summing to 5.4 min.", "BoltzTraP2, band interpolation and Boltzmann transport, 5 runs (11 atoms, 6 bands): from 3 s (70 irreducible k-points) to 48 s (3,007 irreducible k-points) on 4 vCPUs (Intel Xeon), summing to 69 s.", "Together these used 92 vCPU-minutes."]}}